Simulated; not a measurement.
{"formula": "BiNpCl2F6", "space_group": "Pmmn", "property": "magnetic ground state among collinear orders", "method": {"name": "r²SCAN+rVV10", "program": "dft", "known_error": "On compounds of Ce, Yb and the actinides in our tests, it told rightly whether a magnet has a net moment or is an antiferromagnet in 29 of 41, and gave moments to 30 of 43 that have no magnetic order."}, "notes": ["The moments are spins alone, and a site's is that within a sphere whose radius is about 0.4 of its atom's shortest bond.", "A label such as F1 counts that element's sites, in the structure's order.", "The values with spin–orbit coupling rest on a further run, with no atom moved and the spins started along c. All the others leave it out. A small change in an actinide's spin doesn't show that the coupling matters little.", "A partly filled 5f shell has several states in r²SCAN, and a calculation can end in one that is up to 0.1 eV per atom above the lowest, with another gap and another ranking of the magnetic orders.", "The moments on neptunium are the spins alone, without the orbital moment, which opposes the spin and is usually as large or larger. The real moments on neptunium, and their order, may be quite different, or they may vanish.", "r²SCAN puts the filled 5f levels of neptunium too high and the empty ones too low, so the real gap may be much wider than r²SCAN's, as it was by 1.5 to 2 eV in our tests of three dioxides.", "With spin–orbit coupling a gap in r²SCAN+rVV10 is usually too narrow, so it needn't be nearer the real one than the gap without."], "caution": "Some of these results are doubtful; see the notes after them.", "structure": {"origin_choice": 2, "cell": {"a": 7.05, "b": 9.06, "c": 5.898}, "sites": [["Bi", "2a", 0.25, 0.25, 0.091], ["Np", "2b", 0.25, 0.75, 0.3096], ["Cl", "4e", 0.25, 0.0518, 0.8017], ["F", "4e", 0.25, 0.5257, 0.3088], ["F", "4f", 0.5621, 0.25, 0.976], ["F", "4f", 0.5413, 0.25, 0.4471]], "relaxed_in": "r²SCAN+rVV10", "starting_structure": "a calculated one from the Alexandria database"}, "values": {"magnetic_order": "antiferromagnetic", "kind_of_order_is_decided_in_this_method": false, "net_moment_μB_per_formula_unit": 0.0, "site_moments_μB": {"Np": [1.75, -1.75], "F1": [0.04, -0.04]}, "with_spin_orbit": {"sizes_of_spin_moments_μB": {"Np": 1.64}}, "without_it_on_the_same_k_points": {"sizes_of_spin_moments_μB": {"Np": 1.75}}, "list_of_orders_from_another_structure_or_filling": [{"order": "spins opposed in none of the Np–Np pairs at 5.92 Å, half at 6.17 Å and none at 7.16 Å", "energy_meV_per_magnetic_atom": -61}, {"order": "spins opposed in all of the Np–Np pairs at 5.92 Å, half at 6.17 Å and none at 7.16 Å", "energy_meV_per_magnetic_atom": -61}, {"order": "spins opposed in none of the Np–Np pairs at 5.92 Å, half at 6.17 Å and all at 7.16 Å", "energy_meV_per_magnetic_atom": -0.1}, {"order": "parallel spins", "energy_meV_per_magnetic_atom": 0}, {"order": "the ground state's order (spins opposed in none of the Np–Np pairs at 5.92 Å, all at 6.17 Å and none at 7.16 Å)", "energy_meV_per_magnetic_atom": 0.1}]}, "ground_state": {"method": "r²SCAN+rVV10", "program": "dft", "energy_above_hull_meV_per_atom": 110}, "notes_on_the_results": {"notes": ["By their coarse meshes of k-points, the list's energies can be several meV off.", "The magnetic order is undecided, since the lowest states are too close to rank with confidence. One of them has a net moment of 2.0 μB per formula unit, and the values are for another. Spins are parallel out to 5.90 Å, and opposed in all of the Np–Np pairs at 6.16 Å and in all at 6.80 Å. The spins form alternating (010) layers, 4.5 Å apart.", "This is the lowest state found from nine collinear starts. The list's distances and energies, per Np, are from rougher runs with fewer k-points, on the structure to which parallel spins first relaxed. With the two compared states relaxed and with the full k-points, this state lies within 0.1 meV per Np of parallel spins. The list leaves out further states, from 0.0 up.", "Parallel spins gain 100 meV per Np by a distortion that changes the crystal's symmetry, to which an opposed order led, and the comparison allows for that. Much of that gain may come from another filling of the f orbitals, and not from the atoms' moves.", "A distortion to a lower symmetry strains the crystal by up to 0.8% and shifts atoms by up to 0.05 Å, which is averaged out in the structure that is given.", "The list is from before parallel spins gained 100 meV per Np, so its differences hold much of that gain, and aren't couplings of the spins."]}}